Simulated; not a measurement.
{"formula": "Co4ZnGa11", "space_group": "P2/m", "property": "plasma frequency and Fermi velocity", "method": {"name": "r²SCAN", "program": "The DFT code and BoltzTraP2 26.3.1", "known_error": "In our tests on 28 metals, its plasma frequencies missed the measured ones by 13% in the median and were mostly too high, most of all in the magnets Fe and FeSn, at 1.7 and 2.6 times the measured."}, "notes": ["BoltzTraP2 interpolated the bands from 650 irreducible k-points. The sums over the Fermi surface are at 300 K, without spin–orbit coupling. The plasma frequency is Drude's, unscreened. All electrons are taken to have one mean free path λ, which isn't calculated. Correlations that make electrons heavier are left out."], "structure": {"cell": {"a": 6.18, "b": 6.32, "c": 6.237, "beta": 90.1}, "sites": [["Co", "2m", 0.1585, 0, 0.6478], ["Co", "2n", 0.3443, 0.5, 0.1569], ["Zn", "1a", 0, 0, 0], ["Ga", "1b", 0, 0.5, 0], ["Ga", "1g", 0.5, 0, 0.5], ["Ga", "1h", 0.5, 0.5, 0.5], ["Ga", "4o", 0.1497, 0.2357, 0.3391], ["Ga", "4o", 0.346, 0.254, 0.8506]], "relaxed_in": "r²SCAN", "starting_structure": "a calculated one from the Materials Project"}, "values": {"plasma_frequency_eV": 2.18, "rms_fermi_velocity_1e5_m_per_s": 2.78, "resistivity_times_mean_free_path_1e-16_ohm_m2": 31.6, "lowest_plasma_frequency_eV": 1.66, "highest_plasma_frequency_eV": 2.85, "resistivity_times_mean_free_path_along_best_axis_1e-16_ohm_m2": 19.3, "resistivity_times_mean_free_path_along_worst_axis_1e-16_ohm_m2": 53.8}, "ground_state": {"method": "r²SCAN", "program": "dft", "energy_above_hull_meV_per_atom": 0, "magnetic_order": "none"}, "notes_on_the_results": {"notes": ["The plasma frequency is 2.85 eV along b, 1.83 at 18° from a and 1.66 at 18° from the normal to the ab plane, with a root mean square of 2.18. On their own k-mesh, these sums have 0.36 states per eV and atom at the Fermi level.", "The resistivity times λ is 19.3 × 10⁻¹⁶ Ω m² along b, 40.7 at 18° from [10−1] and 53.8 at 17° from [101], with a harmonic mean of 31.6."]}, "run_times": {"this_property": ["r²SCAN single point with band energies, 5 runs (16 atoms, 200 k-points): from 17 s (bands at 102 k-points) to 36 s (bands at 650 k-points) on 16 vCPUs (AMD EPYC), summing to 2.3 min.", "BoltzTraP2, band interpolation and Boltzmann transport, 3 runs (16 atoms, 5 bands): from 4 s (102 irreducible k-points) to 4 s (650 irreducible k-points) on 4 vCPUs (AMD EPYC), summing to 12 s.", "Together these used 37 vCPU-minutes."]}}